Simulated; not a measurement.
{"formula": "C6H12N4OS", "space_group": "P-1", "property": "relaxed structure and formation energy", "method": {"name": "r²SCAN+rVV10", "program": "dft", "known_error": "On molecular and organic crystals with hydrogen in our tests, none with a Hubbard U, it put 14 formation energies 0.1 eV per atom below their measured enthalpies, and made volumes 5% too small, on average. Its competing phases and elements may have used any of our builds. Put on one zero, their energies agreed within 0.13 meV per atom in nine of ten, but about one magnetic run in fifty ended in another state."}, "notes": ["The hull is built from a list of measured and predicted phases of these elements, in the same method. Most of those were relaxed by a learned potential and then loosely by DFT, which in a few left the potential's cell as it was.", "The formation energy leaves out zero-point energy, which matters with so much hydrogen, and in our tests those of compounds rich in N–H bonds lay 0.06 to 0.19 eV per atom below their measured enthalpies.", "The cohesive energy is relative to free atoms, and not to free molecules.", "An organic compound can lie far above the hull and still keep, since its bonds change only over high barriers.", "The groups are judged by their atoms' distances, and leave out bonds to metals.", "A label such as C1 counts that element's sites, in the structure's order.", "The formation energy is relative to graphite, H₂ molecules, O₂ molecules, N₂ molecules and orthorhombic S₈.", "In a crystal of molecules, the gap in r²SCAN+rVV10 was typically 35 to 45% narrower than by G₀W₀ in our tests."], "structure": {"cell": {"a": 5.437, "b": 8.379, "c": 9.514, "alpha": 79.09, "beta": 88.83, "gamma": 86.23}, "sites": [["C", "2i", 0.0236, 0.405, 0.16], ["C", "2i", 0.0459, 0.0404, 0.8062], ["C", "2i", 0.1059, 0.8271, 0.2857], ["C", "2i", 0.1896, 0.2287, 0.3785], ["C", "2i", 0.3215, 0.7495, 0.2254], ["C", "2i", 0.4915, 0.6285, 0.3178], ["H", "2i", 0.003, 0.311, 0.0962], ["H", "2i", 0.0602, 1.0134, 0.1012], ["H", "2i", 0.1045, 0.9454, 0.7465], ["H", "2i", 0.1318, 0.6436, 0.6297], ["H", "2i", 0.1307, 0.5046, 0.8621], ["H", "2i", 0.195, 0.4635, 0.1286], ["H", "2i", 0.2117, 0.0854, 0.8447], ["H", "2i", 0.2687, 0.0834, 0.5724], ["H", "2i", 0.3176, 0.3457, 0.7101], ["H", "2i", 0.4673, 0.5053, 0.2994], ["H", "2i", 0.4578, 0.6317, 0.4301], ["H", "2i", 0.4472, 0.2505, 0.0643], ["O", "2i", 0.4486, 0.2925, 0.9602], ["N", "2i", 0.0212, 0.3374, 0.3115], ["N", "2i", 0.0596, 0.7707, 0.4192], ["N", "2i", 0.1423, 0.1677, 0.5189], ["N", "2i", 0.3489, 0.7905, 0.0883], ["S", "2i", 0.4517, 0.165, 0.3014]], "relaxed_in": "r²SCAN+rVV10", "before_relaxation": {"source": "a measured one from the Crystallography Open Database", "space_group": "P-1", "cell": {"a": 5.521, "b": 8.608, "c": 9.565, "alpha": 79.75, "beta": 89.51, "gamma": 85.08}, "sites": [["C", "2i", 0.0138, 0.3934, 0.1598], ["C", "2i", 0.0672, 0.055, 0.8065], ["C", "2i", 0.0916, 0.8202, 0.287], ["C", "2i", 0.1845, 0.2227, 0.3771], ["C", "2i", 0.3077, 0.7431, 0.2274], ["C", "2i", 0.4775, 0.6248, 0.321], ["H", "2i", 0.0111, 0.3086, 0.1038], ["H", "2i", 0.0209, 0.9842, 0.1068], ["H", "2i", 0.1119, 0.9672, 0.756], ["H", "2i", 0.113, 0.6601, 0.6395], ["H", "2i", 0.1297, 0.5314, 0.8638], ["H", "2i", 0.1612, 0.4486, 0.1379], ["H", "2i", 0.2146, 0.1001, 0.8314], ["H", "2i", 0.254, 0.0948, 0.5626], ["H", "2i", 0.3542, 0.3575, 0.7064], ["H", "2i", 0.4444, 0.5175, 0.3105], ["H", "2i", 0.4536, 0.6372, 0.4202], ["H", "2i", 0.46, 0.263, 0.046], ["O", "2i", 0.4614, 0.2983, 0.9564], ["N", "2i", 0.0117, 0.3256, 0.3105], ["N", "2i", 0.056, 0.7711, 0.4206], ["N", "2i", 0.145, 0.1656, 0.517], ["N", "2i", 0.3329, 0.7837, 0.0918], ["S", "2i", 0.4433, 0.1607, 0.3001]]}}, "values": {"formation_energy_eV_per_atom": -0.112, "energy_above_hull_meV_per_atom": 252, "cohesive_energy_eV_per_atom": 4.25, "band_gap_eV": 2.82, "gap_is_direct": false, "least_direct_gap_eV": 2.89, "density_g_per_cm3": 1.47, "volume_Å3_per_atom": 8.85, "magnetic_order": "none", "covalent_groups_of_non_metals_per_formula_unit": {"C6H12N4OS": 1}, "dimensions_of_bonding": 0, "is_polar": false, "nearest_neighbours_Å": {"H–O": 0.99, "H–N": 1.01, "C–H": 1.08, "C–N": 1.29, "C–S": 1.69}, "neighbours": {"C1": "3 H at 1.09 Å and 1 N at 1.45 Å", "C2 and C6": "3 H at 1.08 to 1.10 Å and 1 C at 1.49 Å", "C3 and C5": "1 N at 1.29 Å and 2 C at 1.46 to 1.49 Å", "C4": "2 N at 1.33 and 1.36 Å (116° apart) and 1 S at 1.69 Å", "H1, H2, H3, H5, H6, H7, H9, H10 and H11": "1 C at 1.08 to 1.10 Å", "H4": "1 N at 1.01 Å, facing 1 S at 3.01 Å (N–H···S 112°, beyond van der Waals contact), with 1 N to the side at 2.11 Å (N–H···N 106°)", "H8": "1 N at 1.02 Å, facing 1 S at 2.61 Å (N–H···S 171°)", "H12": "1 O at 0.99 Å, facing 1 S at 2.23 Å (O–H···S 178°)", "O": "1 H at 0.99 Å and 1 N at 1.38 Å", "N1": "1 H at 1.01 Å and 2 C at 1.33 and 1.45 Å (C–N–C 125°)", "N2": "1 C at 1.29 Å and 1 N at 1.35 Å (C–N–N 119°)", "N3": "1 H at 1.02 Å, 1 N at 1.35 Å and 1 C at 1.36 Å (N–N–C 118°)", "N4": "1 C at 1.29 Å and 1 O at 1.38 Å (C–N–O 112°)", "S": "1 C at 1.69 Å"}, "lowest_mixture_of_other_formulas": [{"formula": "(NH4)2S", "space_group": "Fm-3m", "share_of_atoms": 0.458, "formation_energy_eV_per_atom": -0.377, "structure_is_from": "OQMD"}, {"formula": "NH4CH2O2N", "space_group": "Ibam", "share_of_atoms": 0.229, "formation_energy_eV_per_atom": -0.731, "structure_is_from": "the Materials Project"}, {"formula": "C", "share_of_atoms": 0.208}, {"formula": "C3H6N6", "space_group": "P2_1/c", "share_of_atoms": 0.104, "formation_energy_eV_per_atom": -0.23}], "energy_above_that_mixture_meV_per_atom": 252}, "measured": ["Measured at 100 K: a = 5.521 Å, b = 8.608 Å, c = 9.565 Å, α = 79.75°, β = 89.51° and γ = 85.08° (Acta Crystallographica E, 2012; COD 2233251). The relaxed volume is 4.7% smaller. In the measured cell, the relaxed fractional coordinates put every atom but H within 0.18 Å of its measured place, and every H within 0.35 Å. A measured place of H is often rough, above all where it was found with X-rays, which hardly see H and put it too near the atom that it is bonded to.", "Measured: volume 9.28 Å³/atom (100 K, diffraction)."], "notes_on_the_results": {"notes": ["DFT reaches this structure both by itself and after a learned potential has taken the relaxation's first steps. No distortion of lower symmetry was looked for, except any that an order of spins or orbitals brings, so the crystal may be unstable against one.", "The strongest bonds, judged by their lengths, form separate C₆H₁₂ON₄S groups, and the shortest contact between those is H–H at 2.10 Å. Between atoms other than H it is C–C at 3.16 Å.", "No moments survive from a start with parallel spins.", "The band gap is indirect, from the zone-boundary point k = (0, 0, 0.5) to the zone-boundary point k = (0.5, 0.5, 0). The least direct gap lies at a point near k = (0.27, 0.22, −0.06). Here k is in the reciprocal axes of the conventional cell."]}, "run_times": {"relaxation_and_ground_state": ["The learned potential PET-MAD, first guess at the structure, which DFT may not use (48 atoms): 32 s on 4 vCPUs (AMD EPYC).", "r²SCAN+rVV10 single point, 2 runs (48 atoms, 24 k-points, spin-polarised): 11 s each on 16 vCPUs (AMD EPYC).", "r²SCAN+rVV10 relaxation, 4 runs (48 atoms): from 13 s (18 k-points, 7 steps) to 27 s (24 k-points, 15 steps) on 16 vCPUs (AMD EPYC), summing to 79 s.", "r²SCAN+rVV10 single point with band energies, 2 runs (48 atoms, 24 k-points): 11 s (bands at 60 k-points) and 18 s (bands at 109 k-points) on 16 vCPUs (AMD EPYC).", "Together these used 37 vCPU-minutes."]}}